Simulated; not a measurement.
{"formula": "LaMgIn3", "space_group": "I-4m2", "property": "plasma frequency and Fermi velocity", "method": {"name": "r²SCAN", "program": "The DFT code and BoltzTraP2 26.3.1", "known_error": "In our tests on 28 metals, its plasma frequencies missed the measured ones by 13% in the median and were mostly too high, most of all in the magnets Fe and FeSn, at 1.7 and 2.6 times the measured."}, "notes": ["BoltzTraP2 interpolated the bands from 957 irreducible k-points. The sums over the Fermi surface are at 300 K, without spin–orbit coupling. The plasma frequency is Drude's, unscreened. All electrons are taken to have one mean free path λ, which isn't calculated. Correlations that make electrons heavier are left out."], "values": {"plasma_frequency_eV": 3.84, "rms_fermi_velocity_1e5_m_per_s": 4.91, "resistivity_times_mean_free_path_1e-16_ohm_m2": 18.1, "lowest_plasma_frequency_eV": 3.46, "highest_plasma_frequency_eV": 4.5, "resistivity_times_mean_free_path_along_best_axis_1e-16_ohm_m2": 12.5, "resistivity_times_mean_free_path_along_worst_axis_1e-16_ohm_m2": 23.3}, "structure": {"cell": {"a": 4.619, "c": 12.535}, "sites": [["La", "2a", 0, 0, 0], ["Mg", "2c", 0, 0.5, 0.25], ["In", "2d", 0, 0.5, 0.75], ["In", "4e", 0, 0, 0.3902]], "relaxed_in": "r²SCAN", "starting_structure": "a calculated one from the Open Quantum Materials Database"}, "ground_state": {"method": "r²SCAN", "program": "dft", "energy_above_hull_meV_per_atom": 36, "magnetic_order": "none"}, "notes_on_the_results": {"notes": ["The plasma frequency is 3.46 eV in the ab plane and 4.50 along c, with a root mean square of 3.84. On their own k-mesh, these sums have 0.63 states per eV and atom at the Fermi level.", "The resistivity times λ is 23.3 × 10⁻¹⁶ Ω m² in the ab plane and 12.5 along c, with a harmonic mean of 18.1."]}, "run_times": {"this_property": ["r²SCAN single point with band energies, 2 runs (5 atoms, 400 k-points): 15 s (bands at 65 k-points) and 22 s (bands at 153 k-points) on 4 vCPUs (Intel Xeon).", "r²SCAN single point with band energies, 5 runs (5 atoms, 400 k-points): from 11 s (bands at 338 k-points) to 13 s (bands at 320 k-points) on 16 vCPUs (AMD EPYC), summing to 60 s.", "BoltzTraP2, band interpolation and Boltzmann transport, 4 runs (5 atoms, 4 bands): from 5 s (65 irreducible k-points) to 9 s (957 irreducible k-points) on 4 vCPUs (Intel Xeon), summing to 26 s.", "Together these used 20 vCPU-minutes."]}}